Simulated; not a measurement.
{"formula": "Cr2F7", "space_group": "Imma", "property": "a calculation that gave no result", "of": {"calculation": "the phonons' Boltzmann equation", "settings": {"functional": "r2SCAN+U", "temperature": 300, "grain": 100}}, "method": {"name": "the phonons' Boltzmann equation, for the crystal as relaxed in r²SCAN+U (U = 1 eV on Cr)", "program": "dft"}, "notes": ["The remaining notes are on the crystal's structure and ground state.", "In our tests on five chlorides and bromides, the gap in r²SCAN with a U was up to 1.5 eV too narrow. We have tested no fluoride, whose gap may be several eV too narrow.", "r²SCAN+U can choose the wrong magnetic order, or give one to a crystal that really has none."], "caution": "The crystal's structure or ground state is in some doubt; see the notes after the results.", "structure": {"cell": {"a": 7.162, "b": 10.532, "c": 6.381}, "sites": [["Cr", "4a", 0, 0, 0], ["Cr", "4c", 0.25, 0.25, 0.25], ["F", "4e", 0, 0.25, 0.3508], ["F", "8h", 0, 0.0372, 0.7345], ["F", "16j", 0.1863, 0.1235, 0.047]], "relaxed_in": "r²SCAN+U (U = 1 eV on Cr)", "starting_structure": "a guess, made by putting other elements into another crystal's structure, and relaxing or resizing it with learned potentials"}, "ground_state": {"method": "r²SCAN+U", "program": "dft", "energy_above_hull_meV_per_atom": 26, "magnetic_order": "antiferromagnetic"}, "notes_on_the_results": {"notes": ["The conductivity isn't settled, since the calculation of too many of the first displaced supercells failed.", "The remaining notes are on the crystal's structure and ground state.", "Another structure of this formula, one built by analogy with a form of Mn₂F₇, in space group P2_1, lies 19 meV per atom below the crystal."]}, "run_times": {"this_calculation": ["Drawing of randomly displaced supercells: 3 s on 4 vCPUs (AMD EPYC).", "r²SCAN+U single point, 3 runs (spin-polarised): from 5.0 min (108 atoms, 2×2×2 k-mesh) to 21 min (180 atoms, 6 k-points) on 16 vCPUs (AMD EPYC), summing to 32 min.", "r²SCAN+U single point, with its SCF unconverged, 2 runs (180 atoms, 6 k-points, spin-polarised): 97 min to 2.4 h each on 16 vCPUs (AMD EPYC).", "r²SCAN+U single point, out of memory (180 atoms, 6 k-points, spin-polarised): 15 s on 32 vCPUs (AMD EPYC).", "Together these used 73 vCPU-hours."]}}